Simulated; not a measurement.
{"formula": "KBrF6", "space_group": "R-3m", "property": "elastic stiffness", "method": {"name": "r²SCAN, from the stresses under strains of about 1% with the atoms relaxed, at 0 K", "program": "dft", "known_error": "In our tests of r²SCAN on semiconductors and insulators without moments, the bulk modulus was typically 6% from the measured one (167 crystals), and the shear modulus 4%, mostly too high (57)."}, "notes": ["The constants are the independent ones, in Voigt's notation, with x along a and y in the plane of a and b.", "The first three moduli are a polycrystal's, as Hill's means of Reuss's and Voigt's bounds, and they give the sound speeds and the Debye temperature. The hydrostatic bulk modulus is a single crystal's, in the limit of zero pressure. The minimum conductivity is Cahill's estimate of what vibrations alone would carry in the same solid fully disordered, at high temperature, and isn't the crystal's.", "An elastically stable crystal can still have unstable vibrations.", "The remaining notes are on the crystal's structure and ground state.", "The gap of a halide in r²SCAN is typically 25 to 35% too narrow, by our tests."], "values": {"bulk_modulus_GPa": 20.9, "shear_modulus_GPa": 9.5, "young_modulus_GPa": 24.7, "poisson_ratio": 0.3, "elastically_stable": true, "elastic_constants_GPa": {"C11": 35.9, "C12": 18.0, "C13": 9.1, "C33": 43.7, "C44": 7.2, "C14": 0.4}, "density_g_per_cm3": 3.2, "hydrostatic_bulk_modulus_GPa": 20.9, "bulk_modulus_bounds_GPa": [20.9, 20.9], "shear_modulus_bounds_GPa": [9.0, 10.0], "universal_anisotropy_index": 0.56, "bulk_over_shear_modulus": 2.21, "young_moduli_along_x_y_z_GPa": [26.3, 26.3, 40.6], "linear_compressibilities_along_x_y_z_per_TPa": [15.8, 15.8, 16.3], "longitudinal_sound_speed_km_per_s": 3.23, "transverse_sound_speed_km_per_s": 1.72, "mean_sound_speed_km_per_s": 1.92, "debye_temperature_K": 231, "minimum_lattice_thermal_conductivity_W_per_m_K": 0.61}, "structure": {"cell": {"a": 7.581, "c": 7.284}, "sites": [["K", "3a", 0, 0, 0], ["Br", "3b", 0, 0, 0.5], ["F", "18h", 0.1149, 0.8851, 0.6538]], "relaxed_in": "r²SCAN", "starting_structure": "a calculated one from the Materials Cloud three-dimensional crystals database, as copied in the data set Massive Atomic Diversity"}, "ground_state": {"method": "r²SCAN", "program": "dft", "energy_above_hull_meV_per_atom": 0, "magnetic_order": "none"}, "run_times": {"this_property": ["r²SCAN relaxation in a fixed cell for the elastic constants, 4 runs (8 atoms, 160 k-points): from 7 s (3 steps) to 8 s (5 steps) on 16 vCPUs (AMD EPYC), summing to 29 s.", "r²SCAN relaxation in a fixed cell for the elastic constants (8 atoms, 160 k-points, 1 step): 7 s on 4 vCPUs (AMD EPYC).", "Together these used 8.2 vCPU-minutes."]}}